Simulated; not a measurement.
{"formula": "Lu3Pt4", "space_group": "R-3", "property": "relaxed structure and formation energy", "method": {"name": "r²SCAN", "program": "our DFT code", "known_error": "On alloys and other crystals with few anions or none in our tests, it missed measured formation enthalpies by 0.05 eV per atom and volumes by 1.5% on average. Its competing phases and elements may have used any of our builds. Put on one zero, their energies agreed within 0.13 meV per atom in nine of ten, but about one magnetic run in fifty ended in another state."}, "notes": ["A learned potential took the relaxation's first steps, and DFT finished it. No distortion of lower symmetry was looked for, except any that an order of spins or orbitals brings, so the crystal may be unstable against one.", "The values with spin–orbit coupling rest on a further run, with no atom moved. All the others leave it out. In our tests on six compounds, our DFT code and VASP differed by 0.01 eV per atom on average in the coupling's effect on the formation energy.", "The hull is built from a list of measured and predicted phases of these elements, in the same method. Most of those were relaxed by a learned potential and then loosely by DFT, which in a few left the potential's cell as it was.", "In our tests the cohesive energies of 22 transition metals missed by 0.4 eV per atom on average, and a compound carries its elements' errors in proportion.", "The states at the Fermi level are averaged over about 0.1 eV.", "A label such as Pt1 counts that element's sites, in the structure's order.", "The formation energy is relative to hcp Lu (ferromagnetic in r²SCAN, unlike the real metal; the moments lower that metal by about 25 meV per Lu atom) and fcc Pt.", "Our list of phases has no other structure of this formula, so none was compared."], "values": {"formation_energy_eV_per_atom": -1.325, "energy_above_hull_meV_per_atom": 0, "cohesive_energy_eV_per_atom": 6.43, "band_gap_eV": 0.0, "states_at_fermi_level_per_eV_per_atom": 0.33, "unenhanced_sommerfeld_coefficient_mJ_per_K2_per_mol_of_atoms": 0.77, "density_g_per_cm3": 16.04, "volume_Å3_per_atom": 19.3, "magnetic_order": "none", "formation_energy_with_spin_orbit_eV_per_atom": -1.281, "band_gap_with_spin_orbit_eV": 0.0, "states_at_fermi_level_with_spin_orbit_per_eV_per_atom": 0.34, "dimensions_of_bonding": 3, "is_polar": false, "nearest_neighbours_Å": {"Lu–Pt": 2.8, "Pt–Pt": 2.82}, "neighbours": {"Lu": "9 Pt at 2.80 to 3.24 Å and 1 Lu at 3.36 Å", "Pt1": "2 Pt at 2.82 Å and 6 Lu at 2.82 Å", "Pt2": "8 Pt (2 at 2.82 and 6 at 3.42 Å) and 6 Lu at 2.90 Å", "Pt3": "7 Lu at 2.80 to 3.24 Å and 4 Pt (1 at 2.87, 2 at 2.92 and 1 at 3.42 Å)"}, "lowest_mixture_of_other_formulas": [{"formula": "Lu3Pt5", "space_group": "Cmcm", "share_of_atoms": 0.571, "formation_energy_eV_per_atom": -1.274, "structure_is_by_analogy": true}, {"formula": "LuPt", "space_group": "Pnma", "share_of_atoms": 0.429, "formation_energy_eV_per_atom": -1.38, "structure_is_from": "the Materials Project"}], "energy_above_that_mixture_meV_per_atom": -5}, "structure": {"cell": {"a": 12.877, "c": 5.644}, "sites": [["Lu", "18f", 0.0422, 0.2111, 0.2357], ["Pt", "3a", 0, 0, 0], ["Pt", "3b", 0, 0, 0.5], ["Pt", "18f", 0.0518, 0.2696, 0.719]], "relaxed_in": "r²SCAN", "before_relaxation": {"source": "a calculated one from the Materials Project", "space_group": "R-3", "cell": {"a": 12.841, "c": 5.636}, "sites": [["Lu", "18f", 0.0416, 0.211, 0.2356], ["Pt", "3a", 0, 0, 0], ["Pt", "3b", 0, 0, 0.5], ["Pt", "18f", 0.0513, 0.2686, 0.7185]]}}, "notes_on_the_results": {"notes": ["The relaxed crystal is itself among the listed phases, one from the Materials Project, and the Materials Project or the COD lists a sample in its space group.", "No lower state came from starting with parallel spins."]}, "run_times": {"relaxation_and_ground_state": ["Our DFT code, r²SCAN single point, 2 runs (14 atoms): 15 s (135 k-points, light settings) and 21 s (36 k-points, spin-polarised) on 4 vCPUs (AMD EPYC).", "Our DFT code, r²SCAN single point, 3 runs (14 atoms): from 11 s (135 k-points, spin-polarised, light settings) to 18 s (432 k-points) on 16 vCPUs (AMD EPYC), summing to 44 s.", "Our DFT code, r²SCAN relaxation (14 atoms, 175 k-points, 5 steps): 23 s on 16 vCPUs (AMD EPYC).", "Our DFT code, r²SCAN single point with band energies (14 atoms, 175 k-points, bands at 156 k-points): 21 s on 16 vCPUs (AMD EPYC).", "Our DFT code, r²SCAN single point with density of states (14 atoms, 80 k-points, 640-point k-mesh for the density of states): 14 s on 16 vCPUs (AMD EPYC).", "Our DFT code, r²SCAN+SOC single point with density of states (14 atoms, 80 k-points, 640-point k-mesh for the density of states): 53 s on 16 vCPUs (AMD EPYC).", "Together these used 44 vCPU-minutes."]}}